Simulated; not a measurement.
{"formula": "LiTa3O8", "space_group": "C2/c", "property": "point defect", "of": {"defect": "Li vacancy"}, "method": {"name": "HSE06 supercell at one k-point, with the atoms held where r²SCAN left them after a search in PBEsol, and corrected for its size", "program": "VASP 6.6.1, with our DFT code for the band gap and the permittivities, and pydefect 0.10.1 for the correction"}, "notes": ["Charges from +1 to −1 were calculated, in a supercell of 96 atoms whose images lie 10.1 Å apart. There, at one mean-value k-point, away from Γ, VASP relaxed eight defect structures with PBEsol, and then, with r²SCAN, the best at each charge that the defect held. A relaxation stops, often at its first step in the second functional, once it is predicted to gain under 4 meV more in the first or 8 meV in the second, and that gain is counted. One that runs out of steps may have up to 50 meV left. The size correction (after Kumagai and Oba) uses a static permittivity of 24 to 30 by axis.", "In such a compound of Ta, HSE06's gap may be too wide as well as too narrow, and the levels' depths err with it.", "The remaining notes are on the crystal's structure and ground state.", "In a wide-gap oxide of Ti, V, Nb, Ta, Mo or W, the gap in r²SCAN is typically 0 to 15% below the measured edge of absorption, by our tests."], "caution": "Some of these results are doubtful; see the notes after them.", "values": {"host_band_gap_eV": 4.94, "stable_charges": null, "transition_levels": [{"charges": "0/-1", "above_valence_band_eV": null, "below_conduction_band_eV": null}]}, "structure": {"cell": {"a": 9.429, "b": 11.566, "c": 5.045, "beta": 90.94}, "sites": [["Li", "4e", 0, 0.1572, 0.25], ["Ta", "4e", 0, 0.6692, 0.25], ["Ta", "8f", 0.2406, 0.0868, 0.7463], ["O", "8f", 0.1166, 0.3219, 0.0754], ["O", "8f", 0.1167, 0.1969, 0.6048], ["O", "8f", 0.1325, 0.4365, 0.5817], ["O", "8f", 0.1461, 0.0491, 0.064]], "relaxed_in": "r²SCAN", "starting_structure": "a measured one from the Crystallography Open Database"}, "ground_state": {"method": "r²SCAN", "program": "our DFT code", "energy_above_hull_meV_per_atom": 0, "magnetic_order": "none"}, "notes_on_the_results": {"notes": ["VASP then ran HSE06 on three of the defect's structures and on the perfect cell, with the atoms held. Those are the states that were stable in r²SCAN or might become so, and the hybrid hasn't tested any other charge. The valence-band top is the perfect cell's highest level, moved by r²SCAN's step from its k-point to the true top, and the gap of 4.9 eV is HSE06's by our DFT code. These values leave out spin–orbit coupling, which narrows the ground state's gap by 0.03 eV.", "The study in r²SCAN has these doubts. A hole traps itself beside it by 0.90 eV, and in the perfect crystal by 0.77 eV, so the defect hardly binds it, and the energy and levels at a charge of 0 aren't counted. The hybrid ran only on its structures, so a level beside a charge of 0 isn't settled here either.", "As the Fermi level rises through the gap, the defect's charge seems to go from 0 to −1. (0/−1) isn't settled, and came out 0.76 eV above the valence-band top and 4.18 eV below the conduction-band bottom. No positive state was found to be stable in the gap (but no starting structure put a second hole into the first one's distortion).", "Counting from the valence-band top, the study from r²SCAN's energies, in the same gap, has (0/−1) at 0.90 eV. That study's energy at a charge of 0 isn't plain r²SCAN's, whose self-interaction tends to spread a carrier. The trapped hole's energy is taken from its orbital, as calculated in the same structure without that carrier. Not all of that study's levels are settled.", "At a charge of −1, its 6 nearest O (at first 2.09 to 2.38 Å away) move about 0.1 Å outwards. At a charge of 0, with one unpaired electron and 72% of the atoms' spin on one O, its 6 nearest O (at first 2.09 to 2.38 Å away) move about 0.1 Å outwards.", "At a charge of +1, HSE06 leaves a force of 0.7 eV/Å, net of any in the perfect cell, on an atom of a localised state that misses being stable by 0.06 eV, so that state might gain up to some tenths of an eV by relaxing. With self-interaction taken out, the study in r²SCAN traps a hole 0.90 eV from the valence-band top, at a charge of 0. Methods can differ by half an eV or more on such a carrier, even on one structure.", "The remaining notes are on the crystal's structure and ground state.", "The crystal's relaxation moved far from the starting structure."], "on_the_method": {"known_error": "This sort of defect wasn't checked systematically, but donors' levels deeper than 0.1 eV were 0.3 eV from measured ones on average, and anion vacancies' 0.5 eV."}}, "run_times": {"this_property": ["Our DFT code, r²SCAN single point (24 atoms, 36 k-points): 11 s on 4 vCPUs (AMD EPYC).", "Our DFT code, HSE06 single point with band energies (24 atoms, 24 k-points, bands at 3 k-points): 90 s on 16 vCPUs (AMD EPYC).", "Our DFT code, r²SCAN single point with band energies (24 atoms, 90 k-points, bands at 4 k-points): 9 s on 16 vCPUs (AMD EPYC).", "Our DFT code, r²SCAN DFPT Γ-point phonons, permittivity and Born charges with their ground state (24 atoms, 36 k-points, further k-points of its own for the field's response): 46 s on 16 vCPUs (AMD EPYC).", "pydefect, finite-size charge corrections, 17 runs: 2 to 5 s each on 4 vCPUs (AMD EPYC), summing to 54 s.", "Its runs, timed or not, include those on the perfect crystal, and the semilocal search for the defect's structures."]}}